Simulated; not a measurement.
{"film": "MoSi2", "face": "tetragonal MoSi₂(112)", "precursor": "Mo(PF3)6", "co_reactants": ["SiH3CH3"], "about": "A calculated cycle of thermal atomic layer deposition (ALD), in growth on one face of the film itself, so it says nothing of nucleation on another material. Its values are calculated, and use a measurement only where they say so. The precursor and the process may never have been tried, and volatility wasn't calculated. * marks an adsorbed species, (g) a gas and (s) a solid. Formulas show which atoms are joined, and no multiple bonds.", "caveat": "In rev-vdW-DF2's tests of this slab with Cl, CO and an adatom, a finer k-mesh than the energies' moved an energy of adsorption by up to 0.02 eV (1.8%), a wider cell (where the site was the same) by 0.03 eV (2.3%), and more held layers by 0.09 eV (7.4%), where the percentages are of those energies' mean size. Its outer atoms shift off their symmetric places, in patterns that lie within 0.02 eV a cell of one another. The film is taken to be this form of the crystal, though it may grow in another, or be amorphous.", "series": ["Thermal ALD on tetragonal MoSi₂(112) with SiH3CH3, in which the metal's precursor changes", "Thermal ALD on tetragonal MoSi₂(112) from Mo(PF3)6, in which the co-reactant changes", "Thermal ALD from Mo(PF3)6 and SiH3CH3, in which the film or its face changes"], "conditions": "Mo(PF3)6 at 10 Pa for 2 s, then SiH3CH3 at 100 Pa for 10 s, each followed by 5 s in vacuum.", "method": {"slab": "The slab was cut from the crystal at rev-vdW-DF2's lattice (a = 3.215, c = 7.867 Å), and is 8.3 Å thick, with its lowest 57% of atoms held and Si outermost. In rev-vdW-DF2 it had the lowest surface energy of 19 endings of 9 low-index faces that aren't polar, each in its smallest cell, at chemical potentials midway between those of the film's equilibria with its two neighbouring solids.", "dft": "Plane-wave PAW DFT in our DFT code. Each adsorbed fragment and each step was calculated alone on a slab about 11 to 14 Å wide. Learned potentials proposed poses and paths, and rev-vdW-DF2 gave the structures and the adsorbates' harmonic vibrations. r²SCAN+rVV10, optB88-vdW and RPBE are single points on those. optB88-vdW is close kin to rev-vdW-DF2, so their agreement shows little. RPBE has no dispersion, and can leave a molecule unbound on those structures, which acts as a false barrier to its landing, so its kinetics means little for bulky precursors.", "network": "The steps were listed by rule: the loss of each ligand, the scissions of small fragments, chosen transfers of H and of ligands, and the ways to volatile products. A step outside that list may be faster. A metal complex or silane that any of our cycles doses is taken only in the pose in which it lands, even where a step makes it on the face. Some have a form that is lower by 0.2 to about 2 eV, so such a step can be far too slow. No step here joins C* to C2*, which can matter. ", "rates": "Harmonic transition-state theory, on the adsorbates' own modes less a saddle's lowest, with those under 50 cm⁻¹ raised to that, and ideal gases with their full entropy. There's no tunnelling, and equivalent paths count once. Diffusion and a molecule's landing in its adsorbed state are assumed to have no barrier. An atom joins or leaves a solid, with no barrier, as a bare adatom. On a flat face a lone one usually lies well above the solid, so the last ligand may leave more easily at a real step or island. A metal atom can also do so with one of the face's O, as at a kink, and in a further run with one halogen. Either can give etching, which may or may not be real. Where DFT's layers of a compound film's own elements, or of Al or Zn, gather into islands, atoms also pass straight between those and the solids, which can speed etching as well as growth, though a step's values are a lone adatom's. Other atoms first have to leave theirs.", "simulation": "Our own mean-field rate equations, with 15 sites a nm² and nothing fitted to measurements, ran from the clean face for up to 100 cycles. Residues can go on building up for thousands, so even a growth that isn't marked as still changing may later fall, or stop. By-products never return, one with a metal, Si or B but no C or H leaves no faster than its vapour pressure in that functional allows (where it isn't also a reactant, and the calculated solids and 100 Pa of O2 can make it up; RPBE's is often many powers of ten above the others', and can give false etching), and the face keeps its structure. In a cycle, residues stay on top and block the face, and a solid that their chemical potentials favour is only noted. The precursor was also run by itself, on the steps that all its cycles on this face share, and once more with its metal's carbides, nitrides, oxides and phosphides free to grow and one atomic layer of the film within reach. Any carbon of its own can also become graphite, with no barrier, in a third such run, and in no other. In those three its own O, and its N except on a nitride, are crowded as its other fragments are. No other solid has a surface of its own, so the model can miss the growth of an oxide that ends a real window. The cycles ended sooner only where they repeated exactly, or were very slow to integrate. Any others are marked as still changing if their deposit varied by over 5% plus 0.005 atoms a nm² in the last 30, unless they swing. A swing's mean can depend on the time steps. The metal and each calculated compound of the film's two elements can grow, with no barrier to nucleation or to mixing, though a bare metal atom reaches a compound only through its pure solid, and one atomic layer of the earlier film can react in each cycle, or in the whole of a reactant's run by itself. Many windows rest on that depth. Si or B that nothing takes up stays adsorbed, so its dose limits itself by assumption. Bare foreign adatoms that are under 1e-20 a site name no solid, unless the face also holds islands of them, or bare carbon chains.", "crowding": "A fragment's binding weakens as in DFT's layers of it, or of one with the same two or more atoms other than H, and steeply beyond the densest, which a small cell can make too sharp for a large ligand. Any other, and NH3, is raised by the layer's spreading pressure times its van der Waals footprint, and if it's volatile by at most its binding. Any attraction in DFT's layers is left out, unless single atoms gather into islands. A gas with a calculated vapour pressure counts as volatile above 1e-4 Pa, a sharp switch that can itself start or stop the growth. Only this cycle's own layers lend their curves, so another cycle on this face may crowd the same fragment differently. A molecule that may lie on top of the layer takes almost no room, so one that evaporates slowly can pile up past a layer. A metal complex's saddle is raised as its reactants are, and any other by the mean of its two sides. There are no hydrogen bonds between unlike species, so NH3 and H2O are hindered too much. In 5678 of our rev-vdW-DF2 calculations of a fragment or a saddle in a layer of another, made after this rule was chosen, the mean rise was 0.52 eV, and 0.80 eV by this rule, whose mean error was 0.50 eV (77% of the rises' mean size). 40% of those layers were of O, CO, Cl or F, and 75% on pure metals. A full layer can jam, since a step's products need their whole size in it, which can give a false lack of growth. Growth can be very sensitive to those sizes: making one residue 7% smaller cut one cycle's a hundredfold, and giving fragments that differ only in H their own sizes, in place of one, moved some onsets by over 200 K, in several functionals alike. The model also assumes that H crowds only H, that bare metal atoms crowd only each other, that a co-reactant's own O, N, halogen, Si, B, Al or Zn species crowd only each other (but for O beside a halide or oxide precursor), and that all the rest crowd each other. In DFT's layers those groups do crowd each other. The assumption stands in for a real layer's defects and for reactions on top of it, so the groups' amounts can add up to more than a real face holds. One further run has a single group."}, "checks_against_measurements": ["This model missed our pass mark against published processes (70% of each outcome right, and temperatures within 50 K, better than guessing their median and 75% in order). So did an earlier version, whose cases guided its changes. It ran at its own doses, on flat faces, and is fitted to no case, but wasn't built blind to any. Growth counted, self-limited or not, at any temperature that the paper tried, unless one foreign solid stayed favoured. The figures are rev-vdW-DF2's. Its new cases are too few for a pass. Of 6 processes that grew the metal, it grew it in 3, but all of those are just old cases with one more dose. In 6 that grew an oxide or a nitride, it grew no metal, but nothing else either. For 7 precursors, its temperatures of decomposition were a mean 219 K from the published ones (42% of the absolute temperature; +162 K with its sign), or 120 K (23%; +40 K) if their carbon can become graphite, against 85 K for guessing their median. Many of the published ones are only upper bounds, and one is disputed. On the old cases, which are no test of the changes, it grew the metal in 19 of the 24 that did (RPBE in 4, and rev-vdW-DF2 in 2 if every adsorbate crowds every other), and wrongly in 3 of the 11 that didn't. It was off by 78 K (16%; +58 K) in 18 lowest reported temperatures of growth, against 47 K for guessing, and by 267 K (50%; +255 K) in 8 of decomposition, or 126 K (24%; +37 K) with graphite, against 86 K. Temperatures outside 50 to 650 °C count as those ends, and without graphite 9 of the 15 precursors didn't decompose below 650 °C. Most of the processes that grew the metal burn the ligands of Ru, Rh or Ir, and none confirms the model's growth from a chloride, or of a silicide or an aluminide.", "Against the tabulated enthalpies of 26 whole reactions of 12 precursors (halides, carbonyls and RuO₄), for each molecule of precursor, the mean absolute error was 1.57 eV (47% of the mean size) in rev-vdW-DF2, 1.59 (47%) in r²SCAN+rVV10, 1.94 (57%) in optB88-vdW and 1.76 (52%) in RPBE. Every one was too far uphill in every method, so the methods' spread doesn't show this error. VASP repeated three of them in all but RPBE, and was a further 0.05 to 0.36 eV uphill (2% to 13% of the error). In rev-vdW-DF2, 93 differences between them of over 0.3 eV (5.1 on average) were 15% off, and 95% had the right sign. So rev-vdW-DF2 missed our pass mark (0.5 eV and 15%). For 3 that burn two precursors' ligands, the mean absolute error was 5.53 eV (8.9% of the mean size) in rev-vdW-DF2, 4.46 (7.1%) in r²SCAN+rVV10, 5.67 (9.1%) in optB88-vdW and 4.88 (7.8%) in RPBE. So rev-vdW-DF2 missed our pass mark (the same).", "Against 15 barriers of small molecules on Ru, Rh, Ir and NiAl, derived from measurements (three are those of functionals that match molecular beams, one of them RPBE), the mean absolute error was 0.41 eV (46% of the mean size) in rev-vdW-DF2, 0.50 (55%) in r²SCAN+rVV10, 0.35 (39%) in optB88-vdW and 0.16 (18%) in RPBE. On average rev-vdW-DF2 put the 7 from the gas 0.56 eV (77%) too low, the 5 splittings on the surface 0.29 eV (31%) too low and the 3 recombinations 0.28 eV (22%) too high. In rev-vdW-DF2, 29 differences between them of over 0.2 eV (0.87 on average) were 58% off, and 86% had the right sign. So rev-vdW-DF2 missed our pass mark (0.2 eV and 25%, with differences under 50% off and 85% right in sign). RPBE met it. Trends between faces are barely tested. No measured case had a halogen, a precursor or a large ligand, or was on Mo or a silicide.", "Against 9 binding energies of H, O and small molecules on Ru, Rh and Ir, derived from measurements, the mean absolute error was 0.33 eV (29% of the mean size) in rev-vdW-DF2, 0.49 (43%) in r²SCAN+rVV10, 0.33 (29%) in optB88-vdW and 0.29 (25%) in RPBE. In rev-vdW-DF2, all of them were too strong. RPBE's error is mostly that of NH₃ and two alkanes, which it binds too weakly or not at all. In rev-vdW-DF2, 7 differences between them of over 0.2 eV (0.61 on average) were 25% off, and 100% had the right sign. So rev-vdW-DF2 missed our pass mark (0.2 eV and 25%, with differences under 50% off and 85% right in sign). Trends between faces are barely tested. No measured case had a halogen, a precursor or a large ligand, or was on Mo or a compound."], "this_network": {"fragments": 57, "steps": {"with a saddle": 71, "with no saddle on their lowest proposed path": 2, "with an estimated top": 3, "dropped, since a fragment of theirs falls apart by itself": 1}, "layers": 14}, "how_steps_are_given": "Each functional's list is the reaction energy and the barrier (electronic, in eV), and log10 of the rate constant per second at 200, 300 and 400 °C. All are for the bare face, and count from reactants that lie apart, so crowding changes them. A rate is the constant times each reactant's coverage, and a landing's is for one site at its dose's pressure. The bonds and the prefactor are rev-vdW-DF2's, and the prefactor goes with the electronic barrier at 300 °C. The lists of fastest steps rank only scissions, chosen transfers and desorption, and not additions or most other reverse steps, which may be faster.", "cycle": {"simulation": "rev-vdW-DF2's at 400 °C", "outcome": "no growth of MoSi2, with solid SiC favoured", "route": "A closed route for one unit of film, which doesn't run at any useful rate. It's pieced together from the commonest steps in any of that simulation's cycles, with a preference for taking up a co-reactant and for ordinary by-products.", "net": {"reaction": "Mo(PF3)6(g) + 2 SiH3CH3(g) → MoSi2(s) + 6 PF3(g) + C2H4(g) + 4 H2(g)", "electronic energy, and free energy at 200, 300 and 400 °C with each gas at 1 bar, in eV": {"rev-vdW-DF2": [3.11, -3.08, -4.22, -5.35], "r²SCAN+rVV10": [4.63, -1.57, -2.7, -3.83], "optB88-vdW": [3.61, -2.58, -3.72, -4.85], "RPBE": [2.23, -3.97, -5.1, -6.23]}, "agreement": "The functionals agree on the sign at 300 °C, where they differ by up to 2.40 eV, or 61% of its mean size.", "by_other_methods": {"about": "Enthalpy at 298 K, partly from measurement. The gases and the solid's free atoms are in each method, in Gaussians, with rev-vdW-DF2's vibrations. The atoms condense by their elements' measured enthalpies of sublimation (CRC Handbook, 2000), and a compound forms from its elements in rev-vdW-DF2. It has no spin–orbit coupling, whose lowering of a heavy atom would put deposition further downhill. No rate or simulation uses it. Against the tabulated enthalpies of 12 reductions of gaseous halides and oxides by H₂, the mean absolute error was 0.46 eV (20% of the mean size) in ωB97M-V, 0.55 (23%) in ωB97M(2) and 0.35 (15%) in CCSD(T). So ωB97M-V missed our pass mark (0.5 eV and 15%). On the 26 reactions by which the slabs' methods were checked, the mean absolute error was 0.72 eV (21% of the mean size) in ωB97M-V, 0.85 (25%) in ωB97M(2) and 0.32 (9.4%) in CCSD(T). On the 3 that burn ligands, the mean absolute error was 1.68 eV (2.7% of the mean size) in ωB97M-V, 1.68 (2.7%) in ωB97M(2) and 0.32 (2.1%) in CCSD(T) (on the 1 that gave a value). No scored case had Rh or Ir.", "enthalpy_at_25_°C_eV": {"ωB97M-V": 2.33, "ωB97M(2)": 3.02}}}, "doses": [{"dose": "Mo(PF3)6", "sum": "Mo(PF3)6(g) + 2 Si* → MoSi2(s) + 6 PF3(g)", "steps": [{"step": "Mo(PF3)6(g) → Mo(PF3)6*", "rev-vdW-DF2": [-0.51, 0.0, 3.5, 2.9, 2.4], "r²SCAN+rVV10": [-0.64, 0.0, 3.5, 3.5, 3.4], "optB88-vdW": [-0.73, 0.0, 3.5, 3.5, 3.4], "RPBE": [0.34, 0.34, -5.5, -4.6, -3.9]}, {"step": "Mo(PF3)6* → Mo(PF3)5* + PF3*", "rev-vdW-DF2": [-0.23, 1.35, -1.1, 1.4, 3.1], "r²SCAN+rVV10": [-0.14, 1.48, -2.5, 0.2, 2.1], "optB88-vdW": [-0.24, 1.25, 0.0, 2.2, 3.9], "RPBE": [0.88, 1.63, -4.1, -1.1, 1.0], "bonds_at_the_saddle": "Mo–P 3.65 Å", "log10_prefactor": 13.2}, {"step": "Mo(PF3)5* → Mo(PF3)4* + PF3*", "rev-vdW-DF2": [-0.02, 1.31, 0.4, 2.8, 4.5], "r²SCAN+rVV10": [-0.2, 1.44, -1.0, 1.7, 3.5], "optB88-vdW": [0.2, 1.29, 0.6, 3.0, 4.7], "RPBE": [0.41, 1.07, 3.0, 4.9, 6.3], "bonds_at_the_saddle": "Mo–P 3.96 Å", "log10_prefactor": 14.3}, {"step": "Mo(PF3)4* → Mo(PF3)3* + PF3*", "rev-vdW-DF2": [-0.57, 0.35, 9.9, 10.5, 11.0], "r²SCAN+rVV10": [-0.57, 0.46, 8.8, 9.6, 10.2], "optB88-vdW": [-0.41, 0.31, 10.3, 10.9, 11.2], "RPBE": [-0.42, 0.23, 11.2, 11.6, 11.9], "bonds_at_the_saddle": "Mo–P 3.11 Å", "log10_prefactor": 13.6}, {"step": "Mo(PF3)3* → Mo(PF3)2* + PF3*", "rev-vdW-DF2": [0.2, 0.89, 4.8, 6.4, 7.5], "r²SCAN+rVV10": [0.29, 1.1, 2.5, 4.5, 6.0], "optB88-vdW": [0.21, 0.82, 5.5, 7.0, 8.1], "RPBE": [0.09, 0.76, 6.1, 7.5, 8.5], "bonds_at_the_saddle": "Mo–P 3.10 Å", "log10_prefactor": 14.2}, {"step": "Mo(PF3)2* → Mo(PF3)* + PF3*", "rev-vdW-DF2": [1.3, 1.4, -0.6, 1.8, 3.6], "r²SCAN+rVV10": [1.39, 1.6, -2.6, 0.3, 2.4], "optB88-vdW": [1.31, 1.37, -0.8, 1.7, 3.5], "RPBE": [1.33, 1.33, -0.9, 1.6, 3.4], "bonds_at_the_saddle": "Mo–P 3.56 Å", "log10_prefactor": 14.2}, {"step": "Mo(PF3)* → Mo* + PF3*", "rev-vdW-DF2": [1.21, 1.36, -0.5, 1.9, 3.6], "r²SCAN+rVV10": [1.28, 1.59, -3.1, -0.1, 2.0], "optB88-vdW": [1.22, 1.29, -0.5, 1.9, 3.5], "RPBE": [1.43, 1.43, -2.8, 0.0, 1.9], "bonds_at_the_saddle": "Mo–P 3.99 Å", "log10_prefactor": 13.8}, {"step": "PF3* → PF3(g)", "times": "6", "rev-vdW-DF2": [0.4, 0.4, 13.0, 13.1, 13.1], "r²SCAN+rVV10": [0.6, 0.6, 11.4, 12.3, 12.9], "optB88-vdW": [0.38, 0.38, 13.0, 13.1, 13.1], "RPBE": [-0.29, 0.0, 13.0, 13.1, 13.1], "log10_prefactor": 16.6}, {"step": "Mo* → Mo(s)", "reaction_energy_eV": {"rev-vdW-DF2": -0.7, "r²SCAN+rVV10": -0.64, "optB88-vdW": -0.71, "RPBE": -0.48}}, {"step": "5/3 Mo(s) + Si* → 1/3 Mo5Si3(s)", "times": "3/5", "reaction_energy_eV": {"rev-vdW-DF2": -1.03, "r²SCAN+rVV10": -1.2, "optB88-vdW": -0.97, "RPBE": -1.04}}, {"step": "1/7 Mo5Si3(s) + Si* → 5/7 MoSi2(s)", "times": "7/5", "reaction_energy_eV": {"rev-vdW-DF2": -0.59, "r²SCAN+rVV10": -0.69, "optB88-vdW": -0.53, "RPBE": -0.58}}]}, {"dose": "SiH3CH3", "sum": "2 SiH3CH3(g) → C2H4(g) + 4 H2(g) + 2 Si*", "steps": [{"step": "SiH3CH3(g) → SiH3CH3*", "times": "2", "rev-vdW-DF2": [-0.32, 0.0, 5.1, 5.0, 5.0], "r²SCAN+rVV10": [-0.32, 0.0, 5.1, 5.0, 5.0], "optB88-vdW": [-0.38, 0.0, 5.1, 5.0, 5.0], "RPBE": [0.14, 0.14, 1.5, 1.9, 2.3]}, {"step": "SiH3CH3* → SiH2CH3* + H*", "times": "2", "rev-vdW-DF2": [-1.07, 0.37, 8.4, 8.9, 9.3], "r²SCAN+rVV10": [-1.24, 0.36, 8.4, 9.0, 9.3], "optB88-vdW": [-1.06, 0.45, 7.5, 8.2, 8.7], "RPBE": [-1.1, 0.51, 6.9, 7.7, 8.3], "bonds_at_the_saddle": "Si–H 1.69 Å", "log10_prefactor": 12.2}, {"step": "SiH2CH3* → SiHCH3* + H*", "times": "2", "rev-vdW-DF2": [-0.33, 0.26, 8.9, 9.3, 9.6], "r²SCAN+rVV10": [-0.43, 0.24, 9.1, 9.5, 9.7], "optB88-vdW": [-0.26, 0.38, 7.6, 8.2, 8.7], "RPBE": [-0.14, 0.48, 6.6, 7.4, 8.0], "bonds_at_the_saddle": "Si–H 1.82 Å", "log10_prefactor": 11.6}, {"step": "SiHCH3* → SiCH3* + H*", "times": "2", "rev-vdW-DF2": [-0.26, 0.63, 6.6, 7.7, 8.5], "r²SCAN+rVV10": [-0.34, 0.66, 6.2, 7.4, 8.2], "optB88-vdW": [-0.17, 0.65, 6.3, 7.4, 8.3], "RPBE": [-0.31, 0.59, 7.0, 8.0, 8.8], "bonds_at_the_saddle": "Si–H 2.39 Å", "log10_prefactor": 13.2}, {"step": "SiCH3* → CH3* + Si*", "times": "2", "rev-vdW-DF2": [-0.4, 1.03, 2.2, 4.1, 5.4], "r²SCAN+rVV10": [-0.34, 1.13, 1.1, 3.1, 4.6], "optB88-vdW": [-0.42, 1.04, 2.1, 3.9, 5.3], "RPBE": [-0.43, 1.05, 2.0, 3.9, 5.2], "bonds_at_the_saddle": "C–Si 2.12 Å", "log10_prefactor": 13.1}, {"step": "CH3* → CH2* + H*", "times": "2", "rev-vdW-DF2": [0.45, 1.49, -2.2, 0.3, 2.1], "r²SCAN+rVV10": [0.42, 1.53, -2.6, 0.0, 1.8], "optB88-vdW": [0.46, 1.57, -3.0, -0.4, 1.5], "RPBE": [0.61, 1.73, -4.8, -1.8, 0.3], "bonds_at_the_saddle": "C–H 1.71 Å", "log10_prefactor": 13.4}, {"step": "CH2* → CH* + H*", "rev-vdW-DF2": [-0.31, 0.72, 6.7, 7.8, 8.6], "r²SCAN+rVV10": [-0.36, 0.83, 5.5, 6.9, 7.8], "optB88-vdW": [-0.34, 0.77, 6.1, 7.3, 8.2], "RPBE": [-0.26, 0.82, 5.7, 7.0, 7.9], "bonds_at_the_saddle": "C–H 1.66 Å", "log10_prefactor": 14.1}, {"step": "CH2* + CH* → CH2CH*", "rev-vdW-DF2": [0.35, 1.0, 2.3, 4.2, 5.5], "r²SCAN+rVV10": [0.48, 1.11, 1.2, 3.2, 4.7], "optB88-vdW": [0.3, 1.07, 1.6, 3.6, 5.0], "RPBE": [0.04, 1.02, 2.1, 4.0, 5.3], "bonds_at_the_saddle": "C–C 1.87 Å", "log10_prefactor": 13.0}, {"step": "CH2CH* + H* → C2H4*", "rev-vdW-DF2": [-0.19, 1.01, 1.4, 3.2, 4.4], "r²SCAN+rVV10": [-0.21, 1.07, 0.8, 2.6, 3.9], "optB88-vdW": [-0.11, 1.15, -0.2, 1.9, 3.3], "RPBE": [0.01, 1.34, -2.1, 0.3, 1.9], "bonds_at_the_saddle": "C–H 1.77 Å", "log10_prefactor": 12.0}, {"step": "C2H4* → C2H4(g)", "rev-vdW-DF2": [1.32, 1.32, 3.8, 6.1, 7.7], "r²SCAN+rVV10": [1.52, 1.52, 1.6, 4.3, 6.1], "optB88-vdW": [1.29, 1.29, 4.0, 6.3, 7.8], "RPBE": [0.71, 0.71, 10.2, 11.4, 12.2], "log10_prefactor": 17.6}, {"step": "2 H* → H2*", "times": "4", "rev-vdW-DF2": [0.98, 1.68, -3.9, -0.9, 1.2], "r²SCAN+rVV10": [1.19, 1.86, -5.8, -2.5, -0.1], "optB88-vdW": [1.0, 1.76, -4.7, -1.6, 0.6], "RPBE": [0.97, 1.75, -4.6, -1.5, 0.7], "bonds_at_the_saddle": "H–H 0.95 Å", "log10_prefactor": 13.8}, {"step": "H2* → H2(g)", "times": "4", "rev-vdW-DF2": [0.06, 0.06, 11.5, 11.4, 11.4], "r²SCAN+rVV10": [0.06, 0.06, 11.5, 11.5, 11.4], "optB88-vdW": [0.08, 0.08, 11.3, 11.3, 11.2], "RPBE": [-0.02, 0.0, 12.3, 12.1, 12.0], "log10_prefactor": 12.0}]}]}, "competing_reactions": {"fastest_steps_of_each_reactant_and_ligand": {"Mo(PF3)6*": [{"step": "Mo(PF3)6* → Mo(PF3)6(g)", "rev-vdW-DF2": [0.51, 0.51, 12.9, 13.1, 13.1], "r²SCAN+rVV10": [0.64, 0.64, 11.6, 12.5, 13.1], "optB88-vdW": [0.73, 0.73, 10.6, 11.7, 12.5], "RPBE": [-0.34, 0.0, 13.0, 13.1, 13.1], "log10_prefactor": 17.6}, {"step": "Mo(PF3)6* → Mo(PF3)5* + PF3*", "values": "as above"}], "SiH3CH3*": [{"step": "SiH3CH3* → SiH3CH3(g)", "rev-vdW-DF2": [0.32, 0.32, 11.8, 12.2, 12.4], "r²SCAN+rVV10": [0.32, 0.32, 11.8, 12.2, 12.4], "optB88-vdW": [0.38, 0.38, 11.1, 11.6, 12.0], "RPBE": [-0.14, 0.0, 13.0, 13.1, 13.1], "log10_prefactor": 15.0}, {"step": "SiH3CH3* → SiH2CH3* + H*", "values": "as above"}, {"step": "SiH3CH3* → SiH3* + CH3*", "rev-vdW-DF2": [-1.09, 1.24, -1.8, 0.4, 2.0], "r²SCAN+rVV10": [-1.25, 1.25, -1.9, 0.4, 2.0], "optB88-vdW": [-1.08, 1.35, -2.9, -0.5, 1.2], "RPBE": [-1.08, 1.48, -4.3, -1.6, 0.3], "bonds_at_the_saddle": "C–Si 2.22 Å", "log10_prefactor": 11.4}], "PF3*": [{"step": "PF3* → PF3(g)", "values": "as above"}, {"step": "PF3* → PF2* + F*", "rev-vdW-DF2": [-1.21, 0.04, 12.2, 12.2, 12.3], "r²SCAN+rVV10": [-1.17, 0.08, 11.7, 11.9, 12.0], "optB88-vdW": [-1.32, 0.05, 12.0, 12.1, 12.2], "RPBE": [-1.53, 0.04, 12.2, 12.2, 12.3], "bonds_at_the_saddle": "P–F 1.75 Å", "log10_prefactor": 12.6}]}, "the_precursor_alone": {"about": "One dose and purge of the precursor on the clean face at 400 °C, in rev-vdW-DF2's simulation.", "gases_given_off_less_taken_up_per_nm2": {}, "left_on_each_nm2": {}}, "by_thermodynamics": {"about": "Each reactant's most favourable overall reaction by itself or with the film, whatever its rate, among the calculated solids and this network's gases, by rev-vdW-DF2's free energy at 300 °C.", "Mo(PF3)6": {"reaction": "9/4 MoSi2(s) + Mo(PF3)6(g) → 11/4 MoP2(s) + 1/2 MoP(s) + 9/2 SiF4(g)", "electronic energy, and free energy at 200, 300 and 400 °C with each gas at 1 bar, in eV": {"rev-vdW-DF2": [-14.17, -16.69, -17.16, -17.63], "r²SCAN+rVV10": [-14.27, -16.79, -17.26, -17.73], "optB88-vdW": [-14.75, -17.27, -17.74, -18.21], "RPBE": [-13.53, -16.05, -16.52, -16.99]}, "agreement": "The functionals agree on the sign at 300 °C, where they differ by up to 1.22 eV, or 7% of its mean size."}, "SiH3CH3": {"reaction": "SiH3CH3(g) → SiC(s) + 3 H2(g)", "electronic energy, and free energy at 200, 300 and 400 °C with each gas at 1 bar, in eV": {"rev-vdW-DF2": [-0.01, -1.2, -1.38, -1.57], "r²SCAN+rVV10": [0.08, -1.11, -1.29, -1.48], "optB88-vdW": [0.03, -1.17, -1.35, -1.53], "RPBE": [0.6, -0.59, -0.77, -0.96]}, "agreement": "The functionals agree on the sign at 300 °C, where they differ by up to 0.61 eV, or 51% of its mean size."}}, "decomposition_in_the_gas": {"method": "Single points in Gaussian bases in our DFT code, on PBE0-D3(BJ) structures, for the single steps that a search with the learned potential OrbMol-v2 found likeliest. Saddles have transition-state theory's rates, and bonds that break without one a ceiling, from rejoining at every collision. The rates are for 10 Pa of the vapour in 100 Pa of N2, and are forward ones alone, so less is lost where the products rejoin. Surfaces, chains and routes of several steps aren't counted, and can be far faster. Against 5 measured rates of silanes' and aluminium alkyls' eliminations at high pressure, the rates were off by a mean factor of 18.1 in ωB97M-V, 19.8 in PBE0-D3(BJ) and 86.0 in r²SCAN-D4. As free-energy barriers, in ωB97M-V, 8 differences between them of over 0.2 eV (0.68 on average) were 29% off, and 100% had the right sign. So ωB97M-V missed our pass mark (tenfold, with differences under 50% off and 85% right in sign). No transition metal's rate was checked, nor the slowing at low pressure. These rates aren't in the simulation.", "Mo(PF3)6": {"fastest_at_400_°C": "Mo(PF3)6 → Mo(PF3)5 + PF3", "log10 of a ceiling on the calculated channels' forward rate per second at 200, 300 and 400 °C": {"ωB97M-V": [0.9, 4.5, 6.5], "PBE0-D3(BJ)": [0.1, 3.7, 6.2], "r²SCAN-D4": [0.7, 4.3, 6.5], "ωB97M(2)": [-0.1, 3.6, 6.1]}}, "SiH3CH3": {"fastest_at_400_°C": "SiH3CH3 → SiHCH3 + H2", "doubts": ["This molecule is one of the check's. At 915 °C and high pressure, ωB97M-V's rate for single molecules is 1.8 times too slow."], "log10 of the calculated channels' forward rate per second at 200, 300 and 400 °C": {"ωB97M-V": [-14.1, -9.2, -5.7], "PBE0-D3(BJ)": [-12.9, -8.2, -4.9], "r²SCAN-D4": [-12.6, -7.9, -4.7], "ωB97M(2)": [-15.1, -10.0, -6.4], "CCSD(T)": [-14.6, -9.5, -6.0]}}}}, "simulated_growth": {"about": "Simulated every 25 °C. Growth is the metal's atoms a nm² in the last cycle, and counts from 0.15. It's unlimited, as in chemical vapour deposition, if it's over 30 or if a dose of the precursor by itself still deposits over a quarter as much after 200 to 1,900 s of it, on the shared steps, which lack any traps or routes that this cycle's add. That deposit may then still be changing, by tenfold or more. What one reactant deposits otherwise is named at about that share, and etching is a net loss of the metal. Such rates assume an endless supply of gas. Self-limited growth needn't be saturated, since the cycle may clear the residues that stop a reactant by itself. A window is where growth is self-limited, the metal's share of the deposit is within 9 at.% of the film's, the precursor doesn't go on depositing with its residues, and no foreign solid is named. One is named only if it's favoured at the end of every dose (in unlimited growth, of the precursor's), among the elements and the incomplete set of compounds, nearly all binary, that were calculated. The face also has to hold over one atom a nm² of each of its foreign elements, even if only in whole ligands, so a solid may be favoured within a window too. Of several, the one that gains most for each of its atoms is named, though another may be more stable. All four functionals put every checked deposition from a halide, a carbonyl or RuO4 too far uphill, by about half of its enthalpy's mean size, so a lack of growth, or etching, may be false even where they agree.", "doubt": "Near or below the simulated amounts of CHC* and Si*, DFT's layers rebuild the face or react, so their saturation is unsure, and a real face may go on reacting.", "rev-vdW-DF2": {"outcomes": {"50 to 100 °C": "no growth of MoSi2", "125 to 500 °C": "no growth of MoSi2, with solid SiC favoured", "525 to 650 °C": "no growth of MoSi2"}, "°C": [100, 150, 200, 250, 300, 350, 400], "Mo in a cycle": [0, 0, 0, 0, 0, 0, 0], "Si in a cycle": [0, 0, 0, 0, 0, 0, 0], "Mo from the precursor alone": [0, 0, 0, 0, 0, 0, 0], "at_400_°C_where_the_cycles_give_no_growth": {"left_on_each_nm2": {"Si*": 17, "CHC*": 1.0, "CH*": 0.24}}}, "r²SCAN+rVV10": {"outcomes": {"50 to 150 °C": "no growth of MoSi2", "175 to 575 °C": "no growth of MoSi2, with solid SiC favoured", "600 to 650 °C": "no growth of MoSi2"}, "°C": [100, 150, 200, 250, 300, 350, 400], "Mo in a cycle": [0, 0, 0, 0, 0, 0, 0], "Si in a cycle": [0, 0, 0, 0, 0, 0, 0], "Mo from the precursor alone": [0, 0, 0, 0, 0, 0, 0], "at_400_°C_where_the_cycles_give_no_growth": {"left_on_each_nm2": {"Si*": 17, "CHC*": 1.1, "CH*": 0.63}}}, "optB88-vdW": {"outcomes": {"50 to 100 °C": "no growth of MoSi2", "125 to 450 °C": "no growth of MoSi2, with solid SiC favoured", "475 to 650 °C": "no growth of MoSi2"}, "°C": [100, 150, 200, 250, 300, 350, 400], "Mo in a cycle": [0, 0, 0, 0, 0, 0, 0], "Si in a cycle": [0, 0, 0, 0, 0, 0, 0], "Mo from the precursor alone": [0, 0, 0, 0, 0, 0, 0], "at_400_°C_where_the_cycles_give_no_growth": {"left_on_each_nm2": {"Si*": 17, "CHC*": 0.62, "CH*": 0.42}, "most_limiting_step": "Mo(PF3)6* → Mo(PF3)5* + PF3*, in the dose and purge of Mo(PF3)6. Its barrier on the bare face is 1.25 eV. Made ten times faster both ways, it raises the growth a few cycles later from 2.6e-06 to 2.5e-05, the most of 22 tried that pile up no residue. Over the last 20 of 200 more cycles the mean growth is 4.4e-05 with that haste, and 4.8e-06 without."}}, "RPBE": {"outcomes": {"50 to 250 °C": "no growth of MoSi2", "275 to 300 °C": "no growth of MoSi2, with solid C favoured", "325 to 650 °C": "no growth of MoSi2"}, "°C": [100, 150, 200, 250, 300, 350, 400], "Mo in a cycle": [0, 0, 0, 0, 0, 0, 0], "Si in a cycle": [0, 0, 0, 0, 0, 0, 0], "Mo from the precursor alone": [0, 0, 0, 0, 0, 0, 0], "at_400_°C_where_the_cycles_give_no_growth": {"left_on_each_nm2": {"Si*": 7.0, "H*": 0.068}}}, "rev-vdW-DF2, if every adsorbate crowds every other": {"50 to 125 °C": "no growth of MoSi2", "150 to 300 °C": "no growth of MoSi2, with solid SiC favoured", "325 to 650 °C": "no growth of MoSi2"}}, "one_simulated_cycle": {"about": "Cycle 100 of rev-vdW-DF2's simulation at 400 °C, on each nm². Only the largest amounts are given.", "doses": [{"dose": "Mo(PF3)6", "gases_given_off_less_taken_up": {}, "left_after_its_purge": {"Si*": 17, "CHC*": 1.0, "CH*": 0.24}, "change_in_solids": {}}, {"dose": "SiH3CH3", "gases_given_off_less_taken_up": {}, "left_after_its_purge": {"Si*": 17, "CHC*": 1.0, "CH*": 0.24}, "change_in_solids": {}}]}, "simulated_window_up_to_400_°C": {"rev-vdW-DF2": "none", "r²SCAN+rVV10": "none", "optB88-vdW": "none", "RPBE": "none", "agreement": "No functional has one.", "rev-vdW-DF2, if every adsorbate crowds every other": "none"}}